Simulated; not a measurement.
{"formula": "RuSn2", "space_group": "I4/mcm", "property": "lattice thermal conductivity", "of": {"temperature_K": 600}, "method": {"name": "the phonons' Boltzmann equation with three-phonon, four-phonon and isotope scattering but none by electrons, and wave-like tunnelling between branches, on forces from r²SCAN", "program": "The DFT code, phono3py 4.13 and FourPhonon 1.3, with our own scripts for the force constants", "known_error": "In our tests near 300 K, some in PBEsol, crystals that were too anharmonic for this method or had imaginary modes came out at 0.3 to 4 times the measured value."}, "notes": ["In r²SCAN the crystal has no gap, or one of under 0.1 eV. Heat that electrons carry, which is most of a good metal's, is left out, and so is their scattering of phonons. In our test, InAs, InSb and black phosphorus, whose calculated gaps are under 0.1 eV, came within 13% of their measured conductivities. Cu, TiC and θ-TaN came within 15% of the lattice's part in published calculations that have that scattering, but W was 4 times as high. Al was about 2 to 3.5 times as high as published even without it. TiN, HfN, TaC and NbC, which were checked for their high values, were 4 to 9 times as high as published lattice parts.", "The supercells' electrons are smeared by 0.2 eV, which weakens any anomaly that comes from the Fermi surface.", "Wavevectors q are in the reciprocal axes of the conventional cell.", "The values leave out spin–orbit coupling."], "caution": "Some of these results are doubtful; see the notes after them.", "values": {"conductivity_W_per_m_K": null}, "structure": {"cell": {"a": 6.381, "c": 5.768}, "sites": [["Ru", "4a", 0, 0, 0.25], ["Sn", "8h", 0.1634, 0.6634, 0]], "relaxed_in": "r²SCAN", "starting_structure": "a calculated one from the Materials Project"}, "ground_state": {"method": "r²SCAN", "program": "dft", "energy_above_hull_meV_per_atom": 68, "magnetic_order": "none"}, "notes_on_the_results": {"notes": ["The conductivity isn't settled, since at 600 K the calculated widths of its phonons are on average 9.0% of their frequencies, and we trust this perturbation theory only up to 8%. The fitted force constants give no imaginary phonon.", "The solution itself came to 1.26 W/(m K), as a mean over directions. That and the figures below may be far off, and count as no values. In our tests, crystals that were too anharmonic mostly came out at 0.4 to 0.9 times their measured conductivities, but CuI at 4 times. The force constants were fitted to the forces in 108 randomly displaced supercells, without the long-range forces of Born charges, which need a gap.", "By direction, the solution came to 1.30 W/(m K) in the plane of a and b, and 1.19 along c.", "The heat capacity is 2.10 MJ/(m³ K). In displacements as large as classical thermal motion's, the cubic forces are 28% of the harmonic ones. The strongest bonds set that figure, which says little of a loosely held atom. Over all the modes, most of which carry little heat, the phonons' widths are on average 9.0% of their frequencies. Four-phonon collisions make 17% of the scattering of those that carry the heat.", "Half of the heat is carried by phonons below 50 cm⁻¹, and nine tenths below 135, in a spectrum that reaches 229. Half is carried by free paths of over 6.9 nm, in modes that hold 1.0% of the heat capacity. Half is carried by phonons that are faster than 2.3 km/s, and half by those that live longer than 2.8 ps. These medians follow whichever modes still carry the heat, so more scattering can raise them.", "By frequency, in steps of 20 cm⁻¹ from zero, the shares of the heat are 10, 31, 15, 13, 11, 6, 6 and 5%, with 4% above 160. By branch, counted from the lowest at each wavevector, the first 6 carry 24, 17, 28, 4, 5 and 2%, and the other 12 together 20%.", "These are the 8 modes with the largest shares of the heat on this mesh of 1,782 wavevectors, each with its number of equivalent wavevectors, its frequency, speed and lifetime, and their joint share: branch 1 at q = (1/9, 0, 1/11), ×8, 19 cm⁻¹, 2.4 km/s, 42 ps, 5.6%; branch 3 at q = (1/9, 0, 0), ×4, 29 cm⁻¹, 4.9 km/s, 16 ps, 5.6%; branch 3 at q = (0, 0, 1/11), ×2, 24 cm⁻¹, 4.4 km/s, 40 ps, 5.0%; branch 3 at q = (1/9, 0, 1/11), ×8, 37 cm⁻¹, 4.6 km/s, 8.4 ps, 4.2%; branch 2 at q = (1/9, 1/9, 0), ×4, 22 cm⁻¹, 2.7 km/s, 28 ps, 2.5%; branch 3 at q = (1/9, 1/9, 1/11), ×8, 46 cm⁻¹, 4.5 km/s, 3.9 ps, 1.7%; branch 1 at q = (1/9, 0, 0), ×4, 15 cm⁻¹, 2.5 km/s, 18 ps, 1.6%; branch 2 at q = (1/9, 1/9, 1/11), ×8, 25 cm⁻¹, 2.5 km/s, 11 ps, 1.5%. The modes nearest Γ also stand for the longer waves that the mesh misses, so their shares, and those of the lowest frequencies, depend on the mesh. The four-phonon rates are sampled at random, so the lifetime and share of a mode that is scattered mostly that way can be far off.", "It would be 24% higher without four-phonon scattering, the same with one isotope of each element, and 1% lower by relaxation times, which treat every collision as resisting the flow. Tunnelling between modes gives 17% of it, or 0.21 W/(m K), which is left out of the shares of the heat above. Tunnelling isn't calculated again for any figure in grains, with one isotope or without four-phonon scattering. Our own correction for the longest sound waves, which phono3py's mesh samples poorly, gives 10% of the conductivity. In grains of 100 nm, whose walls scatter every phonon, it is 1.07 W/(m K), or 85% as much.", "At 600 K its phonons are strongly damped. Heat then also shifts their frequencies, which is left out, and can change the value by a third or more.", "A separate calculation of its harmonic spectrum, by frozen waves, found no imaginary mode at its own wavevectors."]}, "run_times": {"this_property": ["Drawing of randomly displaced supercells: 1 s on 4 vCPUs (AMD EPYC).", "r²SCAN single point, 110 runs: from 18 s (18 atoms, 112 k-points) to 88 s (30 atoms, 84 k-points) on 16 vCPUs, summing to 69 min.", "r²SCAN single point, 2 runs (18 atoms, 45 k-points): 38 to 39 s each on 4 vCPUs (Intel Xeon).", "phono3py and FourPhonon, phonon Boltzmann transport with three-phonon scattering and randomly sampled four-phonon processes, after a fit of force constants to given forces (6 atoms, 1,782 three-phonon q-points): 3.3 min on 16 vCPUs (AMD EPYC).", "Together these used 19 vCPU-hours."]}}